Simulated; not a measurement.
{"formula": "Ag2VF6", "space_group": "P2_1/c", "property": "Bader charges", "method": {"name": "r²SCAN+U (U = 1 eV on V), with Bader's analysis of the density", "program": "our DFT code", "known_error": "In our tests on over 100 crystals, our DFT code's and VASP's mean charges of an element differed by 0.01 e in the median, and by about 0.3 e at most, in perchlorates, where our DFT code's match a calculation with all the electrons."}, "notes": ["A Bader charge is not an oxidation state: in a salt it's usually smaller, and in an alloy it also counts how the atoms share the space.", "Our own script averages the atoms' charges, and gives any maximum of the density on a bond between two like atoms of a non-metal or metalloid to those atoms.", "The remaining notes are on the crystal's structure and ground state.", "In our tests on five chlorides and bromides, the gap in r²SCAN with a U was up to 1.5 eV too narrow. We have tested no fluoride, whose gap may be several eV too narrow.", "r²SCAN+U can choose the wrong magnetic order, or give one to a crystal that really has none.", "A U can give moments to a compound with one d electron that really has none, as it does the metal SrVO₃, and VO₂, whose ions really pair."], "caution": "The crystal's structure or ground state is in some doubt; see the notes after the results.", "structure": {"cell": {"a": 6.113, "b": 7.126, "c": 7.291, "beta": 129.52}, "sites": [["Ag", "4e", 0.2976, 0.0721, 0.6233], ["V", "2a", 0, 0, 0], ["F", "4e", 0.1782, 0.7337, 0.6185], ["F", "4e", 0.1895, 0.0387, 0.8902], ["F", "4e", 0.3002, 0.1124, 0.2902]], "relaxed_in": "r²SCAN+U (U = 1 eV on V)", "starting_structure": "a calculated one from the Alexandria database"}, "values": {"mean_charges_e": {"Ag": 0.85, "V": 2.42, "F": -0.69}, "mean_basin_volumes_Å3": {"Ag": 18.1, "V": 6.4, "F": 13.3}}, "ground_state": {"method": "r²SCAN+U", "program": "our DFT code", "energy_above_hull_meV_per_atom": 7, "magnetic_order": "ferromagnetic", "kind_of_order_is_decided_in_this_method": false}, "notes_on_the_results": {"notes": ["The remaining notes are on the crystal's structure and ground state.", "The crystal lies 7 meV per atom above another structure of this formula, one from our own calculations in space group P-1.", "The magnetic order is undecided, since the lowest states are too close to rank with confidence.", "The gap depends on the order: in r²SCAN+U and on the same k-points, another state, with opposed spins and no net moment, has a gap that is 0.08 eV wider."]}, "run_times": {"this_property": ["Our DFT code, r²SCAN+U single point with Bader charges (18 atoms, 192 k-points, spin-polarised): 64 s on 16 vCPUs (Intel Xeon)."]}}